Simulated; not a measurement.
{"formula": "Co5Pt4", "space_group": "I4/mmm", "property": "Bader charges", "method": {"name": "r²SCAN, with Bader's analysis of the density", "program": "our DFT code", "known_error": "In our tests on over 100 crystals, our DFT code's and VASP's mean charges of an element differed by 0.01 e in the median, and by about 0.3 e at most, in perchlorates, where our DFT code's match a calculation with all the electrons."}, "notes": ["Sites are numbered by element in the order of the structure's list, and are given only where an element's atoms differ by 0.05 e or more.", "A Bader charge is not an oxidation state: in a salt it's usually smaller, and in an alloy it also counts how the atoms share the space.", "Our own script averages the atoms' charges, and gives any maximum of the density on a bond between two like atoms of a non-metal or metalloid to those atoms.", "Electrons between the atoms, as in an electride, count as an atom's unless the density has a maximum there.", "The values leave out spin–orbit coupling.", "The remaining notes are on the crystal's structure and ground state.", "r²SCAN puts the magnetic metals Cr, Fe and Co too low in energy beside many of their compounds, so one that has been made can seem unstable, most of all where that element is among its competing phases.", "r²SCAN can give a metal moments that are too large, or that the real one lacks, and can choose the wrong order."], "structure": {"cell": {"a": 7.86, "c": 3.794}, "sites": [["Co", "2a", 0, 0, 0], ["Co", "8h", 0.3431, 0.3431, 0], ["Pt", "8i", 0.3201, 0, 0]], "relaxed_in": "r²SCAN", "starting_structure": "a calculated one from the Alexandria database"}, "values": {"mean_charges_e": {"Co": 0.44, "Pt": -0.55}, "charges_of_unlike_sites_e": {"Co1": 0.38, "Co2": 0.46}, "mean_basin_volumes_Å3": {"Co": 10.1, "Pt": 16.7}}, "ground_state": {"method": "r²SCAN", "program": "our DFT code", "energy_above_hull_meV_per_atom": 22, "magnetic_order": "ferromagnetic"}, "run_times": {"this_property": ["Our DFT code, r²SCAN single point with Bader charges (9 atoms, 1,029 k-points, spin-polarised): 84 s on 16 vCPUs (AMD EPYC)."]}}